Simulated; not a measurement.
{"formula": "Ba3Zn2Ga2", "space_group": "C2/m", "property": "orbital make-up of the electronic states", "method": {"name": "r²SCAN, with Löwdin's projections of the states", "program": "our DFT code", "known_error": "In our tests on 61 crystals, our DFT code and VASP agreed within 0.05 eV on a centre and 1 point on a share nine times in ten, but another choice of orbitals often changes a share by 10 to 60% of itself, and typically moves a centre by 0.1 eV, or by 0.3 for an early metal's d and 0.7 for a metal's p."}, "notes": ["Our DFT code projects the states on free atoms' orbitals, made orthogonal by Löwdin's method, and our own script averages over energy, so counts and shares are approximate.", "A shell's centre is the mean energy of the middle 80% of its filled states, over all its element's atoms, and its marks are the means around their 10% and 90% points. Its count includes its share of the bonds, so a formally empty shell has one too.", "In our tests against measurement (in arXiv:1505.05245 and arXiv:2007.11150), r²SCAN put the d states of Zn and Cd 1.6 to 3.2 eV too high.", "Energies are from the Fermi level, and states are counted down to −17 eV. A shell may have gaps between its marks, so its centre is a mean and needn't be a level. Weight in a distant band can pull a mark far out, and the centre too.", "Densities of states are of both spins, and are converged to about 5%, except beside narrow peaks and in dips. Those at the Fermi level are averaged over about 0.1 eV, so beside a steep edge they take in its tail.", "The rest of the states lies in shells that aren't named, such as most elements' outer s, or in no orbital, as between the atoms. Most metals' empty p shells aren't projected on, so their neighbours' counts and shares take in part of that weight.", "The empty d shell of Ba is projected on for the shares, and not for the counts.", "The d shell of Ba is wide enough to take in part of the neighbours' states, so its weight at the Fermi level can be too high.", "These states are calculated without spin–orbit coupling, which would split Ba 5p."], "structure": {"cell": {"a": 11.507, "b": 5.15, "c": 8.098, "beta": 109.12}, "sites": [["Ba", "2a", 0, 0, 0], ["Ba", "4i", 0.1906, 0, 0.6395], ["Zn", "4i", 0.3087, 0, 0.0798], ["Ga", "4i", 0.4968, 0, 0.6531]], "relaxed_in": "r²SCAN", "starting_structure": "a calculated one from the Alexandria database"}, "values": {"filled_shells": {"Ba 5p": {"electrons_per_atom": 6.0, "centre_eV": -14.11, "lower_mark_eV": -14.4, "upper_mark_eV": -13.9}, "Zn 3d": {"electrons_per_atom": 10.0, "centre_eV": -7.4, "lower_mark_eV": -7.6, "upper_mark_eV": -7.2}, "Ga 4s": {"electrons_per_atom": 1.5, "centre_eV": -5.84, "lower_mark_eV": -7.7, "upper_mark_eV": -2.5}, "Ga 4p": {"electrons_per_atom": 3.1, "centre_eV": -1.53, "lower_mark_eV": -6.1, "upper_mark_eV": -0.3}}, "states_at_the_fermi_level_per_eV_per_atom": 0.78, "mean_states_per_eV_per_atom_in_ranges_from_the_fermi_level": {"−1.5 to 0 eV": 0.68, "−0.3 to 0 eV": 0.7, "0 to 0.3 eV": 0.78, "0 to 1.5 eV": 0.76}, "shares_at_the_fermi_level_percent": {"Ba 5d": 48, "Ga 4p": 34, "Ga 4s": 1, "the rest": 17}, "states_at_the_fermi_level_per_eV_per_atom_of_its_element": {"Ba 5d": 0.86, "Zn 3d": 0.007, "Ga 4s": 0.023, "Ga 4p": 0.93}}, "ground_state": {"method": "r²SCAN", "program": "our DFT code", "energy_above_hull_meV_per_atom": 61, "magnetic_order": "none"}, "notes_on_the_results": {"notes": ["Within 1.5 eV of the Fermi level the density of states, per eV and atom and averaged over about 0.1 eV, is highest (0.93) at +1.10 eV. Within 1.5 eV of the Fermi level it is lowest (0.54) at −0.35 eV."]}, "run_times": {"this_property": ["Our DFT code, r²SCAN single point with density of states, 2 runs (7 atoms, 320 k-points, 1,764-point k-mesh for the density of states): 35 to 38 s each on 16 vCPUs (AMD EPYC).", "Of these, the runs added for the analysis of the shells (methods run: r²SCAN) used 9.3 vCPU-minutes.", "Of these, the runs added for the analysis of the Fermi level (methods run: r²SCAN) used 10 vCPU-minutes.", "A calculation may also rest on runs that weren't added for it."]}}